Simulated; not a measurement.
{"property": "capture of carriers at a defect's level", "host": "α-Al₂O₃", "formula": "Al2O3", "space_group": "R-3c", "defect": "Y on a site of Al next to Zr on a site of Al", "symbol": "Y_Al–Zr_Al", "level": "(-1/-2)", "method": "Every value is calculated by DFT, and not measured, in our plane-wave PAW DFT code. Each is under its method's name: the screened hybrid HSE06; DD-r²SCAN, which is r²SCAN with a share of 1/ε∞ = 0.322 of unscreened exact exchange; the middle-range hybrid HISS; or plain r²SCAN, whose gap is too narrow. The cell has 190 sites, on r²SCAN's lattice, with one mean-value k-point and smooth cutoffs centred on 510 eV (HSE06 and HISS) and 540 eV (DD-r²SCAN and r²SCAN). Each charge's start came from a search of many sites, shapes and spins in r²SCAN and HSE06, on an earlier build. HSE06 relaxed those starts. To find two states that a downhill path joins, one charge's structure is then given the other charge and relaxed. Each method relaxed both states at those spins, and followed each along the line through the minima, with closed shells kept unpolarised. Lower electronic states were searched for at both minima's structures, and not at the other points. The points take a looser SCF tolerance than the default, which moved a test's energy by under 0.2 meV. Where the carrier leaves its orbital on the defect, the difference of the two curves is extended as a straight line. Levels have Kumagai and Oba's correction (Phys. Rev. B 89, 195205), and count from that method's own band edges. The ions beyond the cell are added, as a second vibration that a point charge displaces, to the relaxation energies, Huang–Rhys factors, light, barriers and cross-sections. Cross-sections follow Alkauskas, Yan and Van de Walle (Phys. Rev. B 90, 075202), on each method's anharmonic curves. All take HSE06's electron–phonon coupling with the bands within 26 meV of the edge, uncorrected for the cell's charge, and a point charge's Sommerfeld factor at HSE06's harmonic mean mass. That analysis is by our own code. There is no spin–orbit coupling, dispersion term, vibrational entropy or narrowing of the gap by vibrations.", "lab_check": {"result": "This kind missed most of the marks that were set before it was compared with measurements. Only its levels passed. The figures are HSE06's, mostly for Si, Ge and GaN, and no gate oxide or silicon nitride was checked.", "levels": "Passed in HSE06 and DD-r²SCAN, and missed in the other two. 55 of 57 were found, and missed by 0.13 eV on average (10% of the gap), and by up to 0.67. DD-r²SCAN's missed by 0.13, HISS's by 0.18 and r²SCAN's by 0.28. Differences within a host missed by 0.14 eV, which is 90% of their mean size, though those over 0.2 eV had the right sign in 93% of pairs. The only three in oxides (Ga₂O₃ and ZnO) were all about 0.4 eV too shallow (34 to 71% of their depth). HSE06's gaps of GaN and AlN are 8% too narrow, and the other hybrids' 5 to 16% too wide. Oxides' gaps may be further off.", "relaxation_energies": "Missed. 20 were too large by 0.17 eV on average (53% of the measured mean), as an offset and not a factor, and the other hybrids' were larger still. In GaN about 0.07 eV of that comes from how the measured ones are defined. Changes within a host were good to 28%, and those over 0.1 eV had the right sign in 96% of pairs. Ten phonon energies were 37% too low, largely as they leave out the ions beyond the cell.", "light": "Missed. All 16 energies were too low, by 0.45 eV on average (17%; DD-r²SCAN's missed by 12% and HISS's by 11%) and by up to 1.3 in ZnO, though changes over 0.2 eV within a host all had the right sign. Ten widths in GaN were within 11% on average, but their order was unreliable.", "cross_sections": "Missed badly. 30 of 44 got a value. The 16 that release under three times their relaxation energy were off by a median factor of 10, and by up to 10⁵. The other 14 were off by a median factor of about 6,000, and by up to 10¹⁰ or more, nearly all too low, as were all 7 at attractive centres.", "barriers": "Missed. The cross-sections' own had a value for only 11, which missed by 0.02 eV on average, or as much as their size. Of the 16 classical barriers on the curves, 8 were under 0.1 eV, and the rest were 0.12 to 2.3 eV. So a high barrier or a small cross-section here doesn't show that the real capture is slow."}, "known_error": "A random sample, of 69 levels of 25 defects, was repeated in HSE06 in a cell about twice as large, at one k-point. In gaps over 2 eV the levels moved by 0.3% of the gap on average, the relaxation energies by 1.5% of their mean and the barriers by 5% of theirs. In narrower gaps those were 1.3%, 7% and 27%, the last mostly in a few cases. Cross-sections typically moved under twofold, but at worst by over 10⁵ (in Ge). By the later, fuller set of those repeats, about one in nine distances between the minima, and one in seven Huang–Rhys factors, moved by 10% or more. Searching 26 crossings in all coordinates changed their barriers by about 20% of their mean, and lowered 5 by over 0.1 eV. In a small cell, VASP's HSE06 repeated 172 sums of the two relaxation energies to 0.3% of their mean in the wider gaps, and to 0.5% in the narrower. In one more it ended in another electronic state, and was 55% higher. A barrier that rests on an extended curve is rough. Searching 61 defects again, with three times the random moves, found a lower state at 7 of their 183 stable charges (4%).", "definitions": "Q is the mass-weighted distance along the straight line from the higher charge's minimum (x = 0) to the lower's (x = 1). A charge's relaxation energy is its energy at the other's structure above its own minimum. Its phonon energy is from the cell's curvature along Q about that minimum, and its Huang–Rhys factor counts the phonons in its relaxation. A barrier on the curves is the least classical energy at which the two states meet, with the carrier at its band's edge. Tunnelling or a crossing off the line can make a real activation energy far lower, and a repulsive centre's field adds to it. Marcus's is (released − λ)²/4λ, for the mean relaxation energy λ, where the two are within twofold. A capture is inverted if it releases more than the final charge's relaxation energy. Light's energies are vertical ones, between the level and that band's edge. They're given where they lie in the gap and both charges keep the carrier on the defect, and don't show that it glows. A width is at half height, for a Gaussian. It takes one vibration along the line for all those in the cell, and so is narrower than they would give wherever soft and stiff ones both take part. A cross-section is for direct capture by many phonons alone, into one final structure, and is the coefficient over √(3kT/m), with the density-of-states mass. It leaves out capture through excited or hydrogen-like states, other vibrations, Auger capture and light, so a real one can be far larger. The carrier is taken to be in its band, though many oxides trap holes by themselves. A host's atom between the sites, with an empty site beside it, has sometimes just swung aside by about 1 Å, with its bonds whole. A small v is a vacancy.", "notes_with_values_in_HSE06_unless_they_name_another_method": ["Some of these results are doubtful; see the notes after them."], "band_gap_eV": {"HSE06": 8.11, "DD-r²SCAN": 10.15, "HISS": 9.45, "r²SCAN": 7.15}, "level_above_valence_band_eV": {"HSE06": 7.53, "DD-r²SCAN": 8.78, "HISS": 8.35, "r²SCAN": 6.77}, "distance_between_the_minima_u½Å": {"HSE06": 3.54, "DD-r²SCAN": 3.67, "HISS": 3.8, "r²SCAN": 3.33}, "longest_move_of_an_atom_Å": {"HSE06": 0.53, "DD-r²SCAN": 0.56, "HISS": 0.57, "r²SCAN": 0.5}, "part_of_each_relaxation_energy_from_ions_beyond_the_cell_eV": 0.39, "states": [{"charge": -1, "net_spin_μB": 2, "structure_in_HSE06": "One Zr lies on a 6-fold site of Al, with 6 O at 2.09 to 2.23 Å. One Y lies 0.35 Å from a 6-fold site of Al, with 6 O at 2.06 to 2.34 Å. Those two atoms are 3.16 Å apart.", "relaxation_energy_eV": {"HSE06": 1.96, "DD-r²SCAN": 2.02, "HISS": 2.08, "r²SCAN": 1.84}, "phonon_energy_meV": {"HSE06": 37, "DD-r²SCAN": 38, "HISS": 39, "r²SCAN": 37}, "Huang_Rhys_factor": {"HSE06": 46.0, "DD-r²SCAN": 46.0, "HISS": 47.0, "r²SCAN": 43.0}}, {"charge": -2, "net_spin_μB": 1, "structure_in_HSE06": "One Zr lies on a 6-fold site of Al, with 6 O at 2.09 to 2.27 Å and 1 Al at 2.68 Å. One Y lies 0.34 Å from a 6-fold site of Al, with 7 O at 2.08 to 3.06 Å. Those two atoms are 3.10 Å apart.", "relaxation_energy_eV": {"HSE06": 1.5, "DD-r²SCAN": 1.57, "HISS": 1.64, "r²SCAN": 1.37}, "phonon_energy_meV": {"HSE06": 40, "DD-r²SCAN": 40, "HISS": 41, "r²SCAN": 39}, "Huang_Rhys_factor": {"HSE06": 31.0, "DD-r²SCAN": 33.0, "HISS": 34.0, "r²SCAN": 29.0}}], "electron_capture": {"reaction": "Y_Al–Zr_Al(-1) + e⁻ → Y_Al–Zr_Al(-2)", "centre": "repulsive", "energy_released_eV": {"HSE06": 0.58, "DD-r²SCAN": 1.37, "HISS": 1.09, "r²SCAN": 0.38}, "barrier_rests_on_an_extended_curve_in": "DD-r²SCAN", "barrier_on_the_curves_eV": {"DD-r²SCAN": 0.02}, "Marcus's_barrier_eV": {"HSE06": 0.19, "DD-r²SCAN": 0.02, "HISS": 0.08, "r²SCAN": 0.23}, "absorbed_light_that_frees_the_carrier_eV": {"HSE06": 2.54, "DD-r²SCAN": 3.39, "HISS": 3.18, "r²SCAN": 2.23}, "direct_multiphonon_cross_section_at_300_K_cm²": {"HSE06": 3.1e-19, "DD-r²SCAN": 8.3e-16, "HISS": 8.7e-17, "r²SCAN": 5.7e-20}, "its_range_among_the_hybrids_in_decades": 3.4, "in_HSE06": {"coupling_eV_per_u½Å": 0.089, "coupling_taken_at": "Y_Al–Zr_Al(-2)", "Sommerfeld_factor_at_300_K": 0.011, "coefficient_at_300_K_cm³_per_s": 5.9e-12, "cross_section_cm²": {"150 K": 1.4e-21, "450 K": 4.2e-18}, "its_activation_energy_near_300_K_eV": 0.18}}, "hole_capture": {"reaction": "Y_Al–Zr_Al(-2) + h⁺ → Y_Al–Zr_Al(-1)", "centre": "attractive", "energy_released_eV": {"HSE06": 7.53, "DD-r²SCAN": 8.78, "HISS": 8.35, "r²SCAN": 6.77}, "barrier_on_the_curves_eV": {"HSE06": "over 2.5", "DD-r²SCAN": "over 2.5", "HISS": "over 2.5", "r²SCAN": "over 2.5"}, "Marcus's_barrier_eV": {"HSE06": "over 2.5", "DD-r²SCAN": "over 2.5", "HISS": "over 2.5", "r²SCAN": "over 2.5"}, "emitted_light_eV": {"HSE06": 5.57, "DD-r²SCAN": 6.76, "HISS": 6.27, "r²SCAN": 4.93}, "its_width_at_0_K_eV": {"HSE06": 0.71, "DD-r²SCAN": 0.71, "HISS": 0.72, "r²SCAN": 0.7}, "doubts_on_the_cross_section": "In HSE06 the capture releases over three times its relaxation energy, where one vibration gives far too little, and other routes usually take over. An attractive centre often captures much faster through its hydrogen-like states.", "direct_multiphonon_cross_section_at_300_K_cm²": {"HSE06": "under 1e-24", "DD-r²SCAN": "under 1e-24", "HISS": "under 1e-24", "r²SCAN": "under 1e-24"}, "in_HSE06": {"coupling_eV_per_u½Å": 0.016, "coupling_taken_at": "Y_Al–Zr_Al(-1)", "Sommerfeld_factor_at_300_K": 31.0}}, "agreement_between_methods": {"the_level_lies": {"in the gap's upper half": "HSE06, DD-r²SCAN, HISS and r²SCAN"}, "the_lower_barrier_on_the_curves_is": {"the electron's": "HSE06, DD-r²SCAN, HISS and r²SCAN"}, "the_electron's_capture_is": {"not inverted": "HSE06, DD-r²SCAN, HISS and r²SCAN"}, "the_hole's_capture_is": {"inverted": "HSE06, DD-r²SCAN, HISS and r²SCAN"}, "range_of_λ_among_the_hybrids_as_percent_of_its_mean": 7}, "atoms_in_HSE06": {"orbital_that_takes_the_carrier": "By Löwdin's projections at x = 0.4 and one k-point, which can make like atoms differ, it has 32% on Zr1 (mostly d), 30% on Y1 (mostly d), 10% on Al1 (mostly p), 5% on O5 (mostly p) and 5% on O12 (mostly p), and 2% on the half of the atoms that is furthest from the defect.", "bonds_and_near_distances_that_change_most_Å_from_-1_to_-2": ["Al1–O15 2.025 → 2.557", "Al1–O16 1.955 → 2.441", "O12–Y1 3.118 → 3.397", "O13–Al1 1.952 → 2.146", "O14–Al3 2.054 → 2.188", "Al2–O12 2.026 → 1.921"], "columns": "atom | place at x = 0, in Å from the defect's middle | move to x = 1, in Å | moments at x = 0 and 1, in μB | Bader charges likewise", "nearest_atoms": ["Zr1 | -0.01 1.28 0.93 | -0.01 -0.06 -0.01 | 1.09 0.65 | 1.77 1.71", "Y1 | 0.01 -1.28 -0.93 | 0.01 0.02 -0.01 | 0.22 0.05 | 2.05 1.97", "O1 | -1.12 0.42 -0.66 | 0.00 0.05 -0.04 | 0.06 0.02 | -1.60 -1.60", "O2 | -1.05 -2.99 -0.39 | -0.01 0.02 0.01 | 0.00 0.00 | -1.66 -1.67", "O3 | -1.92 1.27 1.79 | -0.01 -0.02 0.00 | 0.04 0.04 | -1.68 -1.68", "O4 | 2.02 -1.50 -0.38 | 0.01 0.01 0.01 | 0.01 0.01 | -1.67 -1.68", "O5 | 1.19 -0.16 1.87 | 0.14 0.14 0.07 | 0.10 0.04 | -1.72 -1.71", "O6 | 0.88 3.04 1.80 | 0.00 -0.04 -0.01 | 0.05 0.02 | -1.68 -1.68", "O7 | 1.59 1.33 -0.54 | 0.00 0.00 0.01 | 0.05 0.04 | -1.68 -1.67", "O8 | -0.69 2.80 -0.56 | 0.00 0.01 0.01 | 0.02 0.01 | -1.67 -1.68", "O9 | 0.74 0.00 -2.69 | 0.00 0.02 -0.02 | 0.00 0.00 | -1.68 -1.68", "O10 | -1.51 -1.41 -2.68 | 0.00 0.00 -0.01 | 0.00 0.00 | -1.68 -1.68", "O11 | 0.83 -2.65 -2.64 | 0.01 -0.01 -0.01 | 0.01 0.00 | -1.68 -1.69", "O12 | -1.66 -1.28 1.70 | -0.26 -0.10 0.14 | 0.05 0.00 | -1.75 -1.77", "Al1 | 0.03 -1.38 2.57 | -0.11 0.18 -0.49 | 0.05 0.01 | 2.58 1.92", "O13 | -0.69 -0.09 3.85 | 0.00 0.01 -0.03 | 0.00 0.01 | -1.73 -1.73", "O14 | 3.20 1.29 1.74 | 0.08 0.04 -0.01 | 0.00 0.00 | -1.73 -1.72", "Al2 | -2.40 0.02 3.06 | -0.01 -0.03 0.03 | 0.01 0.01 | 2.59 2.59", "Al3 | 2.47 -0.04 3.13 | 0.01 -0.02 0.10 | 0.01 0.00 | 2.58 2.58", "O15 | 1.50 -1.40 3.96 | 0.07 0.01 0.06 | 0.00 0.00 | -1.72 -1.71", "O16 | -0.70 -2.62 3.89 | -0.03 -0.03 0.05 | 0.00 0.00 | -1.73 -1.72"]}, "curves_in_HSE06": {"columns": "x | Q in u½Å | the cell's energy in eV above its own minimum, of Y_Al–Zr_Al(-1) | of Y_Al–Zr_Al(-2). Brackets mark a point that the curve leaves out, as one charge's electrons are changing their state there or before it, and a dash one that wasn't obtained.", "points": ["-0.83 | -2.92 | 2.642 | –", "-0.65 | -2.31 | 1.445 | –", "-0.47 | -1.67 | 0.653 | –", "-0.29 | -1.02 | 0.208 | (1.520)", "0.00 | 0.00 | 0.000 | 1.101", "0.20 | 0.71 | 0.072 | 0.844", "0.40 | 1.42 | 0.260 | 0.572", "0.60 | 2.13 | 0.555 | 0.299", "0.80 | 2.83 | 0.978 | 0.086", "1.00 | 3.54 | 1.566 | 0.000", "1.26 | 4.48 | 2.652 | 0.190", "1.46 | 5.17 | 3.722 | 0.624", "1.67 | 5.92 | 5.147 | 1.417", "1.89 | 6.68 | 6.911 | 2.612"]}, "host_crystal": {"primitive_cell_Å": ["-4.7596 0.0000 0.0000", "2.3798 -4.1219 0.0000", "-2.3798 1.3740 4.3321"], "supercell_matrix": [[-2, -3, -1], [0, 2, -1], [3, 0, -1]], "nearest_image_Å": 12.7, "means_over_directions_in_r²SCAN": {"optical_permittivity": 3.1, "static_permittivity": 10.1, "mean_longitudinal_optical_phonon_meV": 108}, "masses_of_one_band_and_valley_in_HSE06": {"electron": {"density_of_states": 0.38, "harmonic_mean": 0.38}, "hole": {"density_of_states": 2.1, "harmonic_mean": 0.9}}}, "notes_on_the_results": {"notes_with_values_in_HSE06_unless_they_name_another_method": ["This Y_Al–Zr_Al(-1) lies 0.41 eV above the lowest that was found at that charge, and so is metastable. The level between the two charges' lowest states is at 7.95 eV from the valence band's edge.", "At the other charge's structure Y_Al–Zr_Al(-2) has a lower electronic state than the one whose values are given: by 0.13 eV in HSE06 (net spin 3 μB) and 0.14 eV in r²SCAN (net spin 3 μB).", "In DD-r²SCAN the carrier changes its orbital on the defect between the minima. The curves keep to one orbital, so barriers beyond that change are less sure."]}, "run_times": ["HSE06 relaxation and search for lower electronic states in our DFT code, 4 runs (190 atoms): 28 to 49 s each on one H100.", "HSE06 in our DFT code: both charges' relaxations, the points of both curves, and the searches for lower electronic states (190 atoms): 328 s on one H100.", "HSE06 relaxation of the perfect supercell, and band edges in the primitive cell, in our DFT code (190 atoms): 22 s on one H200.", "HSE06 electron–phonon couplings with the band edges in our DFT code (190 atoms): 168 s on one H100.", "DD-r²SCAN in our DFT code: both charges' relaxations, the points of both curves, and the searches for lower electronic states (190 atoms): 502 s on one H100.", "DD-r²SCAN relaxation of the perfect supercell, and band edges in the primitive cell, in our DFT code (190 atoms): 14 s on one H200.", "HISS in our DFT code: both charges' relaxations, the points of both curves, and the searches for lower electronic states (190 atoms): 515 s on one H100.", "HISS relaxation of the perfect supercell, and band edges in the primitive cell, in our DFT code (190 atoms): 28 s on one H200.", "r²SCAN in our DFT code: both charges' relaxations, the points of both curves, and the searches for lower electronic states (190 atoms): 1,101 s on 32 vCPUs (Intel Xeon 6975P-C).", "r²SCAN relaxation of the perfect supercell, and band edges in the primitive cell, in our DFT code (190 atoms): 12 s on 32 vCPUs (AMD EPYC)."]}